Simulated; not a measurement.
{"formula": "FeO", "space_group": "C2/m", "property": "core-level binding energy in X-ray photoemission", "of": {"line": "Fe 2p3/2"}, "method": {"name": "HSE06 without the valence electrons' spin–orbit coupling, with a core electron taken out of one atom in a supercell of 60 atoms, and the valence electrons relaxed (ΔSCF)", "program": "dft", "known_error": "In our tests without moments, this calculation in HSE06 put 15 measured lines of elements past Ti too low by 0.4 to 2.8 eV, so only differences between one element's crystals should be set against measurements."}, "notes": ["The spins were started in the crystal's antiferromagnetic order, but without its U. The calculated moment on Fe, if it is real, would split the line into a multiplet. The hole's spin is lined up with it in the cheaper way, and only that one energy is given. Whether the hole leaves its atom in the same spin state isn't checked.", "Counted from the valence band's top, an energy tells as much of that top as of the atom's charge, and a spectrum that is counted from the Fermi level would lie higher.", "The energies are the calculation's own, with no measured line to set their scale. In the supercell, the DFT code's search for a lower state of the electrons was off. Satellites, vibrations and surfaces are left out.", "The remaining notes are on the crystal's structure and ground state.", "The crystal's structure is within 0.1 Å of space group Immm.", "A real form can lie above another if it is made at high pressure or temperature. DFT can also misrank two forms, as r²SCAN puts rutile above anatase, and hcp Co above bcc.", "In our tests on oxides, the gap in r²SCAN with a U missed measured ones by 0.5 eV on average, and was about as often too wide as too narrow.", "r²SCAN+U can choose the wrong magnetic order, or give one to a crystal that really has none.", "With a U, an order of the d orbitals can distort a crystal far more than it really does."], "caution": "The crystal's structure or ground state is in some doubt; see the notes after the results.", "structure": {"cell": {"a": 5.33, "b": 3.096, "c": 2.956, "beta": 123.14}, "sites": [["Fe", "2a", 0, 0, 0], ["O", "2d", 0, 0.5, 0.5]], "relaxed_in": "r²SCAN+U (U = 2.5 eV on Fe)", "starting_structure": "a measured one from the Crystallography Open Database"}, "values": {"binding_energy_from_the_valence_band_top_eV": 705.27, "counted_from": "the valence band's top"}, "ground_state": {"method": "r²SCAN+U", "program": "dft", "energy_above_hull_meV_per_atom": 31, "magnetic_order": "antiferromagnetic", "kind_of_order_is_decided_in_this_method": false}, "notes_on_the_results": {"notes": ["The hole leaves the supercell charged. The DFT code adds 0.41 eV for its periodic images, with the electrons' permittivity of 5.8 to 6.1 that it gives in PBEsol+U.", "The remaining notes are on the crystal's structure and ground state.", "The crystal's relaxation began in space group R-3m with 2 atoms in the primitive cell, and didn't keep that symmetry.", "Another structure of this formula, one from the Materials Project in space group C2/c, lies 14 meV per atom below the crystal.", "The lowest calculated mixture of competing phases rests on the fitted energy of Fe, with which that metal's compounds are usually off by 0.1 eV for each of its atoms, and seldom by over 0.3. Alloys and other metal-rich compounds of Fe are left out in r²SCAN+U, and one of them might lower the mixture.", "The magnetic order is undecided, since a last start reached a state below the one that is given, and no other orders were tried there.", "The magnetic order is in doubt, since the runs that ranked the orders may have filled the orbitals differently.", "Relaxed from bonds that are long and short in turn from ion to ion, which the starting structure's symmetry forbids, the crystal reaches a state with opposed spins that lies 23 meV per Fe below the state that is given, with a gap of about 1.6 eV. That shifts atoms by up to 0.15 Å, and the gain includes any tilts or other moves that come with it. So it would distort, and the values are the undistorted crystal's."]}, "run_times": {"this_property": ["HSE06 single point (4 atoms, 240 k-points, spin-polarised): 3.2 min on 16 vCPUs (AMD EPYC).", "PBEsol+U DFPT permittivity and Born charges with their ground state (4 atoms, 500 k-points, 600-point k-mesh for the field's response in a reduced basis, 1,792-point k-mesh for the sum of the electric susceptibility, spin-polarised): 1.8 min on 16 vCPUs (AMD EPYC).", "pydefect, image-charge correction: 1 s on 4 vCPUs (Intel Xeon).", "HSE06 ΔSCF core-level binding energy from a ground state and a core-hole run (60 atoms, 16 k-points, spin-polarised): 4.1 h on 32 vCPUs (AMD EPYC).", "r²SCAN+U single point (4 atoms, 240 k-points, spin-polarised): 12 s on 4 vCPUs (Intel Xeon).", "r²SCAN single point (4 atoms, 240 k-points, spin-polarised): 24 s on 4 vCPUs (Intel Xeon).", "r²SCAN ΔSCF core-level binding energy from a ground state and a core-hole run, with its final state rejected (60 atoms, 16 k-points, spin-polarised): 3.5 min on 16 vCPUs (AMD EPYC).", "Together these used 133 vCPU-hours."]}}